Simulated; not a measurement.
{"formula": "Ce2ONS", "space_group": "P3m1", "property": "magnetic ground state among collinear orders", "method": {"name": "r²SCAN", "program": "dft", "known_error": "On compounds of Ce, Yb and the actinides in our tests, it told rightly whether a magnet has a net moment or is an antiferromagnet in 29 of 41, and gave moments to 30 of 43 that have no magnetic order. Its competing phases and elements may have used any of our builds. Put on one zero, their energies agreed within 0.13 meV per atom in nine of ten, but about one magnetic run in fifty ended in another state."}, "notes": ["The moments are spins alone, and a site's is that within a sphere whose radius is about 0.4 of its atom's shortest bond.", "A label such as Ce1 counts that element's sites, in the structure's order.", "The polarisation is averaged over about 0.1 eV.", "r²SCAN leaves the 4f electron of trivalent Ce at the Fermi level, which can make an insulator a metal. A partly filled 4f shell has several states in r²SCAN, and a calculation can end in one that is up to 0.1 eV per atom above the lowest.", "r²SCAN can give a metal moments that are too large, or that the real one lacks, and can choose the wrong order.", "The moment on Ce is the spin alone, without the orbital moment, which opposes the spin and is usually larger."], "caution": "Some of these results are doubtful; see the notes after them.", "structure": {"cell": {"a": 3.944, "c": 6.784}, "sites": [["Ce", "1a", 0, 0, 0], ["Ce", "1b", "1/3", "2/3", 0.4275], ["O", "1a", 0, 0, 0.3471], ["N", "1b", "1/3", "2/3", 0.0892], ["S", "1c", "2/3", "1/3", 0.7109]], "relaxed_in": "r²SCAN", "starting_structure": "a calculated one from the Alexandria database"}, "values": {"magnetic_order": "ferromagnetic", "kind_of_order_is_decided_in_this_method": false, "net_moment_μB_per_formula_unit": 1.0, "magnetisation_T": 0.13, "site_moments_μB": {"Ce1": 0.38, "Ce2": 0.61, "N": -0.06}, "spin_polarisation_at_fermi_level_percent": 100, "whole_band_gap_of_the_insulating_spin_eV": 2.21, "list_of_orders": [{"order": "parallel spins", "energy_meV_per_magnetic_atom": 0}, {"order": "spins opposed in none of the Ce1–Ce2 pairs at 3.69 Å, all at 4.50 Å and all at 5.98 Å", "energy_meV_per_magnetic_atom": 1.2}, {"order": "spins opposed in 1/3 of the Ce1–Ce2 pairs at 3.69 Å, 2/3 at 4.50 Å and none at 5.98 Å", "energy_meV_per_magnetic_atom": 6.5}, {"order": "spins opposed in 1/3 of the Ce1–Ce2 pairs at 3.69 Å, 1/3 at 4.50 Å and all at 5.98 Å", "energy_meV_per_magnetic_atom": 6.6}]}, "ground_state": {"method": "r²SCAN", "program": "dft", "energy_above_hull_meV_per_atom": 0}, "notes_on_the_results": {"notes": ["By their coarse meshes of k-points, the list's energies can be several meV off.", "The magnetic order is undecided, since the lowest states are too close to rank with confidence. One of them has opposed spins and no net moment, and the values are for another. The pairs that S bridges at over 140° are Ce–S–Ce at 5.98 Å (179°).", "This is the lowest state found from 15 collinear starts. The list's distances and energies, per Ce, are from rougher runs with fewer k-points, on the structure relaxed from parallel spins. With the full k-points, and relaxed only where that promised a gain, the best other state lies 1.2 meV per Ce higher. The list leaves out further states, from +9.2 up.", "It is a half-metal, with its gap in the minority spin."]}}